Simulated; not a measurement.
{"formula": "Sr2CaO3", "space_group": "P-3m1", "property": "point defect", "of": {"defect": "O vacancy", "site": ["O", "2d", "1/3", "2/3", 0.8459]}, "method": {"name": "r²SCAN supercell at one k-point, searched from several starting structures in PBEsol, corrected for its size, and set against HSE06's band edges", "program": "VASP 6.6.1, with our DFT code for the band edges and the permittivity, and pydefect 0.10.1 for the correction", "known_error": "Seven anion vacancies' levels were 0.6 eV from measured ones on average; formation energies were 0.5 eV off for Schottky and Frenkel pairs, nearly all in halides, and a like calculation of neutral oxygen vacancies was 0.8 eV off."}, "notes": ["The remaining notes are on the crystal's structure and ground state.", "The gap in r²SCAN is typically 20 to 30% too narrow, by our tests."], "caution": "Some of these results are doubtful; see the notes after them.", "structure": {"cell": {"a": 3.561, "c": 8.746}, "sites": [["Sr", "2d", "1/3", "2/3", 0.327], ["Ca", "1a", 0, 0, 0], ["O", "1b", 0, 0, 0.5], ["O", "2d", "1/3", "2/3", 0.8459]], "relaxed_in": "r²SCAN", "starting_structure": "a calculated one from the Open Quantum Materials Database"}, "values": {"host_band_gap_eV": 4.87, "stable_charges": [2, 1, 0], "further_charges_may_be_stable": true, "transition_levels": [{"charges": "+2/+1", "above_valence_band_eV": 2.26, "below_conduction_band_eV": 2.61}, {"charges": "+1/0", "above_valence_band_eV": 3.95, "below_conduction_band_eV": 0.92}], "formation_energy_with_fermi_level_at_valence_band_top_eV": {"+2": -5.15, "+1": -2.89, "0": 1.06}, "formation_energy_with_fermi_level_in_mid_gap_eV": -0.45, "growth_for_these_energies": {"favours_the_defect": "most", "chemical_potentials_from_elements_at_0_K_eV": {"O": -5.95}, "in_equilibrium_with": ["the phases into which the crystal would decompose, in its place", "elemental Sr", "solid SrO from the Materials Project"]}, "opposite_growth": {"chemical_potentials_from_elements_at_0_K_eV": {"O": -1.1}, "in_equilibrium_with": ["the phases into which the crystal would decompose, in its place", "O₂ gas at 1000 K and 1 bar"], "adds_to_formation_energy_eV": 4.85}, "unpaired_electrons": {"+2": 0, "+1": 1, "0": 0}, "capture_of_a_carrier": {"charge_before": 2, "captures": "electron", "zero_phonon_line_eV": 2.61, "relaxation_energy_eV": 0.8, "mean_phonon_energy_meV": 49, "huang_rhys_factor": 16.5, "classical_barrier_to_nonradiative_capture_eV": 1.01, "emission_peak_if_radiative_eV": 1.8, "emission_width_at_300_K_eV": 0.54}}, "ground_state": {"method": "r²SCAN", "program": "our DFT code", "energy_above_hull_meV_per_atom": 25, "magnetic_order": "none"}, "notes_on_the_results": {"notes": ["Charges from +2 to 0 were calculated, in a supercell of 54 atoms whose images lie 10.7 Å apart. There, at one mean-value k-point, away from Γ, VASP relaxed six defect structures with PBEsol, and then, with r²SCAN, the best at each charge that the defect held. A relaxation stops, often at its first step in the second functional, once it is predicted to gain under 4 meV more in the first or 8 meV in the second, and that gain is counted. One that runs out of steps may have up to 50 meV left. The size correction (after Kumagai and Oba) uses a static permittivity of 16.2 to 16.4 by axis. Of two sites it is on the one that is lowest at a charge of +2, by 0.14 eV in PBEsol. Its other charges were started only there, and on another site its levels may differ.", "Aligned by the mean electrostatic potential, HSE06's valence-band top lies 0.74 eV below r²SCAN's, and its conduction-band bottom 0.32 eV above r²SCAN's, whose gap is 3.81 eV with the supercell's settings. Unless it is said below, a deep level stays put while those edges move, so its depth changes by that edge's shift.", "At a charge of +2, its 3 nearest Ca (at first 2.46 Å away) move about 0.2 Å outwards, and its 3 nearest Sr (at first 2.55 Å away) move about 0.15 Å outwards. At a charge of +1, with one unpaired electron and 65% of the atoms' spin on three Sr and three Ca, its 3 nearest Ca (at first 2.46 Å away) move about 0.15 Å outwards, and its 3 nearest Sr (at first 2.55 Å away) move about 0.1 Å outwards. At a charge of 0, its 3 nearest Ca (at first 2.46 Å away) move about 0.05 Å outwards, and its 3 nearest Sr (at first 2.55 Å away) move about 0.05 Å outwards.", "These energies put the crystal 25 meV per atom above its competing phases of other formulas, which is within the functional's error, so it is taken as level with them, which narrows the chemical potentials' range or fixes them.", "At a charge of +2 the defect can capture an electron from the conduction-band bottom, which frees 2.61 eV. The atoms then move, by 1.4 amu^½ Å in mass-weighted distance, and give 0.80 eV to phonons, so the emission peaks at 1.80 eV. Of that relaxation, 0.50 eV is the correction for the cell's size, mostly for the ions' polarisation beyond it. The motion and its forces are only those within the cell. By the forces that set off that motion, the phonons' mean energy is 49 meV, and so the Huang–Rhys factor is 17. That makes the band 0.47 eV wide at half its height in the cold, and 0.54 eV at 300 K. The two states' parabolas cross 1.0 eV up, which is the classical barrier to capture without light. Any error in HSE06's gap passes into these energies. Stiff modes rule the phonons' mean energy, so the Huang–Rhys factor is a lower bound. In our tests in GaN, this method's emission peaks were 0.15 to 0.9 eV too low.", "No run was made at a negative charge, since the search stops where PBEsol shows no level of the defect's own for more electrons, so such a state isn't ruled out.", "O₂ is taken as no richer than at 1000 K and 1 bar, and all else is at 0 K. With the Fermi level less than 2.89 eV above the valence-band top its energy is below zero, so it would form until it had pushed the Fermi level back.", "HSE06 often makes so wide a gap too narrow, by a few tenths of an eV or, in the widest, by over 2 eV, so levels may lie further from one edge or both than is given, and one just inside the true gap may be missed. The edges' error also passes into the formation energies of charged states, and of those with a shallow or localised carrier."]}, "run_times": {"this_property": ["Our DFT code, r²SCAN single point (6 atoms, 144 k-points): 5 s on 4 vCPUs (AMD EPYC).", "Our DFT code, HSE06 single point with band energies (6 atoms, 81 k-points, bands at 1 k-point): 13 s on 16 vCPUs (AMD EPYC).", "Our DFT code, r²SCAN single point with band energies (6 atoms, 243 k-points, bands at 4 k-points): 5 s on 4 vCPUs (AMD EPYC).", "Our DFT code, r²SCAN DFPT Γ-point phonons, permittivity and Born charges with their ground state (6 atoms, 144 k-points, further k-points of its own for the field's response): 26 s on 4 vCPUs (AMD EPYC).", "pydefect, finite-size charge corrections, 8 runs: 2 to 3 s each on 4 vCPUs (AMD EPYC), summing to 19 s.", "Its runs, timed or not, include those on the perfect crystal, and any on an element, but not those behind its hull of competing phases."]}}